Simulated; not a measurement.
{"formula": "Ba2LaCu2NbO8", "space_group": "I4/mcm", "property": "relaxed structure and formation energy", "method": {"name": "r²SCAN", "program": "dft", "known_error": "On oxides and halides in our tests, it missed measured formation enthalpies by 0.07 eV per atom and volumes by 1% on average. Its competing phases and elements may have used any of our builds. Put on one zero, their energies agreed within 0.13 meV per atom in nine of ten, but about one magnetic run in fifty ended in another state."}, "notes": ["The hull is built from a list of measured and predicted phases of these elements, in the same method. Most of those were relaxed by a learned potential and then loosely by DFT, which in a few left the potential's cell as it was.", "In our tests the cohesive energies of 22 transition metals missed by 0.4 eV per atom on average, and a compound carries its elements' errors in proportion.", "A label such as O1 counts that element's sites, in the structure's order.", "Our list of phases has no other structure of this formula, so none was compared.", "The relaxed crystal is itself among the listed phases, one from the Materials Project.", "r²SCAN binds monovalent Cu in oxides too weakly against divalent Cu and the metal, by about 0.1 eV for each Cu atom in our test against measurement. So it makes Cu₂O unstable against CuO and Cu, though the real one is stable.", "r²SCAN can choose the wrong magnetic order, or give one to a crystal that really has none."], "caution": "Some of these results are doubtful; see the notes after them.", "values": {"formation_energy_eV_per_atom": -2.602, "energy_above_hull_meV_per_atom": 0, "cohesive_energy_eV_per_atom": 5.81, "band_gap_eV": 0.46, "gap_is_direct": false, "least_direct_gap_eV": 0.91, "density_g_per_cm3": 6.67, "volume_Å3_per_atom": 13.55, "magnetic_order": "antiferromagnetic", "kind_of_order_is_decided_in_this_method": true, "net_moment_μB_per_formula_unit": 0.0, "dimensions_of_bonding": 3, "is_polar": false, "nearest_neighbours_Å": {"Nb–O": 1.96, "Cu–O": 1.99, "La–O": 2.52, "Ba–O": 2.83}, "neighbours": {"Ba": "12 O (10 at 2.83 to 2.91 and 2 at 3.29 Å) [BaO₁₂ cuboctahedron]", "La": "8 O (4 at 2.52 and 4 at 2.53 Å) [LaO₈ cube]", "Cu": "5 O (4 at 1.99 and 1 at 2.35 Å) [CuO₅ square pyramid]", "Nb": "6 O (2 at 1.96 and 4 at 2.00 Å) [NbO₆ octahedron]", "O1": "1 Nb at 1.96 Å, 1 Cu at 2.35 Å (Nb–O–Cu 180°) and 4 Ba at 2.83 Å", "O2": "2 Nb at 2.00 Å (162° apart) and 4 Ba (2 at 2.88 and 2 at 3.29 Å)", "O3": "2 Cu at 1.99 Å (170° apart), 2 La at 2.52 and 2.53 Å and 2 Ba at 2.90 and 2.91 Å"}, "shortest_distances_of_other_pairs_Å": {"La–Cu": 3.3, "Ba–Cu": 3.41, "Cu–Cu": 3.5, "Ba–Nb": 3.66, "Ba–La": 3.7, "Ba–Ba": 3.96, "La–La": 3.96, "Nb–Nb": 3.96}, "lowest_mixture_of_other_formulas": [{"formula": "Ba3CuNb2O9", "space_group": "C2/m", "share_of_atoms": 0.536, "formation_energy_eV_per_atom": -2.877, "structure_is_from": "our own calculations"}, {"formula": "La2CuO4", "space_group": "I4/mmm", "share_of_atoms": 0.188, "formation_energy_eV_per_atom": -2.874, "structure_is_from": "the Materials Project"}, {"formula": "Ba2LaCu4O8", "space_group": "Cmmm", "share_of_atoms": 0.134, "formation_energy_eV_per_atom": -1.875, "structure_is_by_analogy": true}, {"formula": "Ba2LaCu3O6", "space_group": "P4/mmm", "share_of_atoms": 0.107, "formation_energy_eV_per_atom": -2.101, "structure_is_from": "the Materials Project"}, {"formula": "CuO", "space_group": "C2/c", "share_of_atoms": 0.036, "formation_energy_eV_per_atom": -0.771, "structure_is_from": "the Materials Project"}], "energy_above_that_mixture_meV_per_atom": -18}, "structure": {"cell": {"a": 5.597, "c": 24.223}, "sites": [["Ba", "8g", 0, 0.5, 0.0973], ["La", "4b", 0, 0.5, 0.25], ["Cu", "8f", 0, 0, 0.1778], ["Nb", "4c", 0, 0, 0], ["O", "8f", 0, 0, 0.0808], ["O", "8h", 0.2101, 0.7101, 0], ["O", "16l", 0.2493, 0.7493, 0.315]], "relaxed_in": "r²SCAN", "before_relaxation": {"source": "a calculated one from the Materials Project", "space_group": "I4/mcm", "cell": {"a": 5.668, "c": 24.374}, "sites": [["Ba", "8g", 0, 0.5, 0.0977], ["La", "4b", 0, 0.5, 0.25], ["Cu", "8f", 0, 0, 0.178], ["Nb", "4c", 0, 0, 0], ["O", "8f", 0, 0, 0.0817], ["O", "8h", 0.2219, 0.7219, 0], ["O", "16l", 0.2491, 0.7491, 0.3143]]}}, "notes_on_the_results": {"notes": ["A learned potential took the relaxation's first steps, and DFT finished it. Its relaxation looked for no distortion of lower symmetry, except any that an order of spins or orbitals brings. A separate calculation of its harmonic phonons, in the same method, gave an imaginary mode. That may mean that the crystal would distort at 0 K, but in a metal or a magnet it can also be only an error of that calculation. These values are for the structure as given.", "Through its 12 O, Ba shares faces with 5 Ba, 1 La, 4 Cu and 4 Nb, and corners with 8 Ba and 4 La. Through its 8 O, La shares faces with 2 Ba, edges with 4 La and 8 Cu, and corners with 8 Ba. Through its 5 O, Cu shares faces with 4 Ba, edges with 4 La, and corners with 4 Cu (Cu–O–Cu 170°) and 1 Nb. Through its 6 O, Nb shares faces with 8 Ba, and corners with 2 Cu and 4 Nb (Nb–O–Nb 162°).", "The formation energy is relative to bcc Ba, double hcp La, fcc Cu, bcc Nb and O₂ molecules.", "The band gap is indirect, from the zone-boundary point k = (0.5, 0, 0.5) to the zone-boundary point k = (0.5, 0.5, 0). The least direct gap lies at the zone-boundary point k = (0.5, 0.5, 0). Here k is in the reciprocal axes of the conventional cell.", "Without a U, the gap in r²SCAN of a compound with moments on an open d shell can be several times too narrow."]}, "run_times": {"relaxation_and_ground_state": ["The learned potential PET-MAD, first guess at the structure, which DFT may not use (28 atoms): 17 s on 4 vCPUs (AMD EPYC).", "r²SCAN single point, 4 runs (28 atoms): from 17 s (72 k-points, light settings) to 38 s (25 k-points, spin-polarised) on 4 vCPUs (AMD EPYC), summing to 2.0 min.", "r²SCAN single point, 14 runs (spin-polarised): from 16 s (28 atoms, 72 k-points, light settings) to 53 s (28 atoms, 243 k-points) on 16 vCPUs (AMD EPYC), summing to 7.1 min.", "r²SCAN relaxation, 4 runs (28 atoms, 100 k-points, spin-polarised): from 33 s (5 steps) to 52 s (8 steps) on 16 vCPUs (AMD EPYC), summing to 2.9 min.", "r²SCAN single point (28 atoms, 72 k-points, spin-polarised, light settings): 3.3 min on 16 vCPUs (AMD EPYC).", "r²SCAN single point with band energies, 3 runs (28 atoms, 100 k-points, spin-polarised): from 30 s (bands at 33 k-points) to 48 s (bands at 80 k-points) on 16 vCPUs (AMD EPYC), summing to 1.8 min.", "Together these used 4.2 vCPU-hours."]}}